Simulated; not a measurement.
{"formula": "Pd6AgBi2", "space_group": "C2/m", "property": "orbital make-up of the electronic states", "method": {"name": "r²SCAN, with Löwdin's projections of the states", "program": "our DFT code", "known_error": "In our tests on 61 crystals, our DFT code and VASP agreed within 0.05 eV on a centre and 1 point on a share nine times in ten, but another choice of orbitals often changes a share by 10 to 60% of itself, and typically moves a centre by 0.1 eV, or by 0.3 for an early metal's d and 0.7 for a metal's p."}, "notes": ["Our DFT code projects the states on free atoms' orbitals, made orthogonal by Löwdin's method, and our own script averages over energy, so counts and shares are approximate.", "A shell's centre is the mean energy of the middle 80% of its filled states, over all its element's atoms, and its marks are the means around their 10% and 90% points. Its count includes its share of the bonds, so a formally empty shell has one too.", "Energies are from the Fermi level, and states are counted down to −12 eV, or −17 for Bi 6s and Bi 6p. A shell may have gaps between its marks, so its centre is a mean and needn't be a level. Weight in a distant band can pull a mark far out, and the centre too.", "Densities of states are of both spins, and are converged to about 5%, except beside narrow peaks and in dips. Those at the Fermi level are averaged over about 0.1 eV, so beside a steep edge they take in its tail.", "The rest of the states lies in shells that aren't named, such as most elements' outer s, or in no orbital, as between the atoms. Most metals' empty p shells aren't projected on, so their neighbours' counts and shares take in part of that weight.", "These states are calculated without spin–orbit coupling, which would split Bi 6p."], "structure": {"cell": {"a": 8.824, "b": 4.271, "c": 8.548, "beta": 103.63}, "sites": [["Pd", "4i", 0.0078, 0, 0.3354], ["Pd", "4i", 0.3397, 0, 0.1025], ["Pd", "4i", 0.3415, 0, 0.4425], ["Ag", "2a", 0, 0, 0], ["Bi", "4i", 0.3161, 0, 0.7584]], "relaxed_in": "r²SCAN", "starting_structure": "a calculated one from the Alexandria database"}, "values": {"filled_shells": {"Pd 4d": {"electrons_per_atom": 9.4, "centre_eV": -2.59, "lower_mark_eV": -4.5, "upper_mark_eV": -1.0}, "Ag 4d": {"electrons_per_atom": 9.8, "centre_eV": -4.71, "lower_mark_eV": -5.6, "upper_mark_eV": -2.7}, "Bi 6s": {"electrons_per_atom": 1.7, "centre_eV": -11.23, "lower_mark_eV": -12.2, "upper_mark_eV": -2.8}, "Bi 6p": {"electrons_per_atom": 3.1, "centre_eV": -4.17, "lower_mark_eV": -6.0, "upper_mark_eV": -0.9}}, "states_at_the_fermi_level_per_eV_per_atom": 0.39, "mean_states_per_eV_per_atom_in_ranges_from_the_fermi_level": {"−1.5 to 0 eV": 1.0, "−0.3 to 0 eV": 0.45, "0 to 0.3 eV": 0.37, "0 to 1.5 eV": 0.34}, "shares_at_the_fermi_level_percent": {"Pd 4d": 53, "Bi 6p": 23, "Bi 6s": 5, "Ag 4d": 1, "the rest": 18}, "states_at_the_fermi_level_per_eV_per_atom_of_its_element": {"Pd 4d": 0.31, "Ag 4d": 0.047, "Bi 6s": 0.084, "Bi 6p": 0.4}}, "ground_state": {"method": "r²SCAN", "program": "our DFT code", "energy_above_hull_meV_per_atom": 16, "magnetic_order": "none"}, "notes_on_the_results": {"notes": ["Within 1.5 eV of the Fermi level the density of states, per eV and atom and averaged over about 0.1 eV, is highest (2.10) at the lower end of that range. Within 1.5 eV of the Fermi level it is lowest (0.27) at the upper end of that range."]}, "run_times": {"this_property": ["Our DFT code, r²SCAN single point with density of states (9 atoms, 405 k-points, 2,312-point k-mesh for the density of states): 45 s on 16 vCPUs (AMD EPYC)."]}}